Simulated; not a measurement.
{"formula": "Ca5MnO6", "space_group": "C2/m", "property": "surface energy and band edges", "of": {"face": "(2 0 1)", "termination": "half a plane of Mn, with O at 0.31 Å beneath it as cut"}, "method": {"name": "r²SCAN+U (U = 1.7 eV on Mn) on a slab, with HSE06 for the band edges that are marked so", "program": "dft", "known_error": "Magnets with a gap are untested, and on ten faces of other crystals ionisation energies were on average 0.8 eV too low in r²SCAN and 0.4 eV off in HSE06, and up to 1.7 and 1.1 too low. No slab in those tests had a U."}, "notes": ["The slab was started in the crystal's magnetic order, and no other was tried at the face.", "The band edges are the crystal's own, and leave out the face's states in the gap.", "The moments are sizes, for each element's outermost atoms, however deep those lie. Each is within a sphere whose radius is about 0.4 of its atom's shortest bond, so a change in that bond at the face changes the value by that alone.", "The cut leaves half of one plane on each side, and a face that ends in a whole plane can have very different values.", "The cut breaks 15.0 Ca–O (2.37 to 2.40 Å) and 7.5 Mn–O (2.31 to 2.34 Å) bonds per nm², for the two new faces together.", "With a U, the d or f electrons at a face may have several states, and no other was sought.", "The slab is bare and stoichiometric. A learned potential (PET-OMat) chose its cut and starting positions, from which r²SCAN+U relaxed it, with its middle held. A reconstruction may have been missed.", "The remaining notes are on the crystal's structure and ground state.", "In our tests on oxides of divalent Mn or Ni, the gap in r²SCAN with a U was mostly too narrow, by up to 1.8 eV.", "r²SCAN+U can choose the wrong magnetic order, or give one to a crystal that really has none."], "values": {"surface_energy_J_per_m2": 0.97, "ionisation_energy_eV": 3.72, "electron_affinity_eV": 0.26, "ionisation_energy_hse06_eV": 4.22, "electron_affinity_hse06_eV": -0.21, "gap_at_face_eV": 1.81, "filled_surface_states_above_valence_top_eV": 0.16, "empty_surface_states_below_conduction_bottom_eV": 1.48, "tensile_surface_stress_averaged_over_directions_N_per_m": 0.4, "outer_atoms_move_out_from_slab_middle_A": {"Mn": -0.27}, "moment_within_spheres_of_topmost_atoms_μB": {"Mn": 3.81}, "their_moment_within_spheres_in_the_crystal_μB": {"Mn": 4.35}}, "structure": {"cell": {"a": 17.358, "b": 3.354, "c": 5.802, "beta": 109.39}, "sites": [["Ca", "2a", 0, 0, 0], ["Ca", "4i", 0.1647, 0, 0.8299], ["Ca", "4i", 0.335, 0, 0.6657], ["Mn", "2d", 0, 0.5, 0.5], ["O", "4i", 0.0793, 0, 0.4197], ["O", "4i", 0.2491, 0, 0.2521], ["O", "4i", 0.418, 0, 0.0893]], "relaxed_in": "r²SCAN+U (U = 1.7 eV on Mn)", "starting_structure": "a calculated one from the Materials Project", "slab": {"atoms": 120, "thickness_A": 19.9, "surface_cell": {"a": 6.71, "b": 12.05, "gamma": 82.0}}}, "ground_state": {"method": "r²SCAN+U", "program": "dft", "energy_above_hull_meV_per_atom": 16, "magnetic_order": "antiferromagnetic"}, "run_times": {"this_property": ["The learned potential PET-OMat, first guess at the structure, which DFT may not use (24 atoms): 9 s on 4 vCPUs (Intel Xeon).", "The learned potential PET-OMat, screening and relaxations of candidate slabs, 5 runs: from 11 s (at most 96 atoms) to 5.0 min (at most 96 atoms, 12 faces) on 16 vCPUs (Intel Xeon), summing to 8.6 min.", "r²SCAN+U relaxation in a fixed cell, 6 runs (spin-polarised, cell with vacuum): from 65 s (120 atoms, 3 k-points, 5 steps) to 4.8 min (120 atoms, 6 k-points, 4 steps) on 16 vCPUs, summing to 17 min.", "r²SCAN+U single point, 12 runs (spin-polarised): from 14 s (24 atoms, 33 k-points) to 6.2 min (120 atoms, 6 k-points, cell with vacuum) on 16 vCPUs, summing to 18 min.", "r²SCAN+U single point with band energies, 4 runs (spin-polarised): from 10 s (24 atoms, 24 k-points, bands at 1 k-point) to 9.0 min (192 atoms, 4 k-points, bands at 14 k-points, cell with vacuum) on 16 vCPUs (AMD EPYC), summing to 22 min.", "HSE06 single point with band energies (24 atoms, 24 k-points, bands at 2 k-points, spin-polarised): 43 s on 16 vCPUs (AMD EPYC).", "HSE06 single point, 3 runs (2 k-points, spin-polarised, cell with vacuum): from 95 s (72 atoms) to 4.8 min (120 atoms) on 16 vCPUs (AMD EPYC), summing to 11 min.", "Together these used 21 vCPU-hours.", "These runs were for 3 cuts of its faces together."]}}